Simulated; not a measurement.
{"series": "A free film of Hf0.5Zr0.5O2, 6 layers of cations thick, with 4 in each, at its crystal's own lattice, with 2 × (H2O taken up) on each face of the cell, doped with 1 × (2 Y for Hf and 1 O vacancy) in the cell", "what_changes": "the phase and its face", "about": "These values are gathered from the members' own records, and the series may have further members that aren't given here. A pair of members is compared in the methods that have both. The methods disagree on it if two put it in opposite orders, each by more than any stated margin, and it's otherwise too close to tell if one is within that margin. Signs are counted likewise. A percentage is null where the mean size is within the margin. Agreement between methods doesn't show that they're right.", "quantities": [{"quantity": "the segregation energy from the middle to the top layer, in eV for each atom of the first-named dopant", "methods_and_checks": ["Single points, in VASP unless another code is named, on r²SCAN+rVV10 structures that the learned potential PET-MAD searched, at 0 K with static nuclei. One-shot HSE06 is HSE06's energy and levels on r²SCAN+rVV10's orbitals, without self-consistency. Each member is in the lowest form that was found to keep its phase and its dopants' depth, and their sites in those needn't be alike. r²SCAN+rVV10's segregation energies, against 4 estimated from annealed surfaces (Y in ZrO2 and Al2O3, Ca in MgO and Mg in Al2O3): 143% off on average (our mark is 50%), and 3 are too large in size; 4 of 4 have the right sign. This missed our marks. Their trends across dopants, and the solution energies, are unchecked. A search with twice the effort, from another seed, found a lower form, by over 0.05 eV a cell, in 3 of 35 of the dopants' depths that keep their phase. The largest gain was 1.05 eV a cell, or 70% of their mean solution energy."], "members": [{"member": "monoclinic (P2₁/c), (-111)", "r²SCAN+rVV10": -0.928, "r²SCAN": -0.87, "PBEsol": -0.815, "LDA": -0.875, "one-shot HSE06": -0.842}, {"member": "tetragonal (P4₂/nmc), (101)", "r²SCAN+rVV10": -0.454, "r²SCAN": -0.403, "PBEsol": -0.28, "LDA": -0.25, "one-shot HSE06": -0.315}], "agreement": {"margin": 0.03, "all methods": {"on_each_member's_sign": {"agree": 2, "disagree": 0}, "on_each_pair's_order": {"agree": 1, "disagree": 0}}, "r²SCAN against r²SCAN+rVV10": {"on_each_member's_sign": {"agree": 2, "disagree": 0}, "on_each_pair's_order": {"agree": 1, "disagree": 0}, "mean_difference": 0.0545, "mean_absolute_difference_as_percent_of_the_mean_size": 7.9, "mean_absolute_difference_in_changes_between_members_as_percent_of_their_mean_size": 1.5}, "PBEsol against r²SCAN+rVV10": {"on_each_member's_sign": {"agree": 2, "disagree": 0}, "on_each_pair's_order": {"agree": 1, "disagree": 0}, "mean_difference": 0.144, "mean_absolute_difference_as_percent_of_the_mean_size": 20.8, "mean_absolute_difference_in_changes_between_members_as_percent_of_their_mean_size": 12.9}, "LDA against r²SCAN+rVV10": {"on_each_member's_sign": {"agree": 2, "disagree": 0}, "on_each_pair's_order": {"agree": 1, "disagree": 0}, "mean_difference": 0.129, "mean_absolute_difference_as_percent_of_the_mean_size": 18.6, "mean_absolute_difference_in_changes_between_members_as_percent_of_their_mean_size": 31.9}, "one-shot HSE06 against r²SCAN+rVV10": {"on_each_member's_sign": {"agree": 2, "disagree": 0}, "on_each_pair's_order": {"agree": 1, "disagree": 0}, "mean_difference": 0.113, "mean_absolute_difference_as_percent_of_the_mean_size": 16.3, "mean_absolute_difference_in_changes_between_members_as_percent_of_their_mean_size": 11.2}}}, {"quantity": "the segregation energy from the middle to the second layer, in eV for each atom of the first-named dopant", "methods_and_checks": ["Single points, in VASP unless another code is named, on r²SCAN+rVV10 structures that the learned potential PET-MAD searched, at 0 K with static nuclei. One-shot HSE06 is HSE06's energy and levels on r²SCAN+rVV10's orbitals, without self-consistency. Each member is in the lowest form that was found to keep its phase and its dopants' depth, and their sites in those needn't be alike. r²SCAN+rVV10's segregation energies, against 4 estimated from annealed surfaces (Y in ZrO2 and Al2O3, Ca in MgO and Mg in Al2O3): 143% off on average (our mark is 50%), and 3 are too large in size; 4 of 4 have the right sign. This missed our marks. Their trends across dopants, and the solution energies, are unchecked. A search with twice the effort, from another seed, found a lower form, by over 0.05 eV a cell, in 3 of 35 of the dopants' depths that keep their phase. The largest gain was 1.05 eV a cell, or 70% of their mean solution energy."], "members": [{"member": "monoclinic (P2₁/c), (-111)", "r²SCAN+rVV10": -0.193, "r²SCAN": -0.158, "PBEsol": -0.155, "LDA": -0.216, "one-shot HSE06": -0.147}, {"member": "tetragonal (P4₂/nmc), (101)", "r²SCAN+rVV10": -0.092, "r²SCAN": -0.089, "PBEsol": -0.067, "LDA": -0.048, "one-shot HSE06": -0.065}], "agreement": {"margin": 0.03, "all methods": {"on_each_member's_sign": {"agree": 2, "disagree": 0}, "on_each_pair's_order": {"agree": 1, "disagree": 0}}, "r²SCAN against r²SCAN+rVV10": {"on_each_member's_sign": {"agree": 2, "disagree": 0}, "on_each_pair's_order": {"agree": 1, "disagree": 0}, "mean_difference": 0.019, "mean_absolute_difference_as_percent_of_the_mean_size": 13.3, "mean_absolute_difference_in_changes_between_members_as_percent_of_their_mean_size": 31.7}, "PBEsol against r²SCAN+rVV10": {"on_each_member's_sign": {"agree": 2, "disagree": 0}, "on_each_pair's_order": {"agree": 1, "disagree": 0}, "mean_difference": 0.0315, "mean_absolute_difference_as_percent_of_the_mean_size": 22.1, "mean_absolute_difference_in_changes_between_members_as_percent_of_their_mean_size": 12.9}, "LDA against r²SCAN+rVV10": {"on_each_member's_sign": {"agree": 2, "disagree": 0}, "on_each_pair's_order": {"agree": 1, "disagree": 0}, "mean_difference": 0.0105, "mean_absolute_difference_as_percent_of_the_mean_size": 23.5, "mean_absolute_difference_in_changes_between_members_as_percent_of_their_mean_size": 66.3}, "one-shot HSE06 against r²SCAN+rVV10": {"on_each_member's_sign": {"agree": 2, "disagree": 0}, "on_each_pair's_order": {"agree": 1, "disagree": 0}, "mean_difference": 0.0365, "mean_absolute_difference_as_percent_of_the_mean_size": 25.6, "mean_absolute_difference_in_changes_between_members_as_percent_of_their_mean_size": 18.8}}}, {"quantity": "the segregation energy from the second to the top layer, in eV for each atom of the first-named dopant", "methods_and_checks": ["Single points, in VASP unless another code is named, on r²SCAN+rVV10 structures that the learned potential PET-MAD searched, at 0 K with static nuclei. One-shot HSE06 is HSE06's energy and levels on r²SCAN+rVV10's orbitals, without self-consistency. Each member is in the lowest form that was found to keep its phase and its dopants' depth, and their sites in those needn't be alike. r²SCAN+rVV10's segregation energies, against 4 estimated from annealed surfaces (Y in ZrO2 and Al2O3, Ca in MgO and Mg in Al2O3): 143% off on average (our mark is 50%), and 3 are too large in size; 4 of 4 have the right sign. This missed our marks. Their trends across dopants, and the solution energies, are unchecked. A search with twice the effort, from another seed, found a lower form, by over 0.05 eV a cell, in 3 of 35 of the dopants' depths that keep their phase. The largest gain was 1.05 eV a cell, or 70% of their mean solution energy."], "members": [{"member": "monoclinic (P2₁/c), (-111)", "r²SCAN+rVV10": -0.734, "r²SCAN": -0.712, "PBEsol": -0.66, "LDA": -0.659, "one-shot HSE06": -0.695}, {"member": "tetragonal (P4₂/nmc), (101)", "r²SCAN+rVV10": -0.362, "r²SCAN": -0.315, "PBEsol": -0.213, "LDA": -0.203, "one-shot HSE06": -0.251}], "agreement": {"margin": 0.03, "all methods": {"on_each_member's_sign": {"agree": 2, "disagree": 0}, "on_each_pair's_order": {"agree": 1, "disagree": 0}}, "r²SCAN against r²SCAN+rVV10": {"on_each_member's_sign": {"agree": 2, "disagree": 0}, "on_each_pair's_order": {"agree": 1, "disagree": 0}, "mean_difference": 0.0345, "mean_absolute_difference_as_percent_of_the_mean_size": 6.3, "mean_absolute_difference_in_changes_between_members_as_percent_of_their_mean_size": 6.7}, "PBEsol against r²SCAN+rVV10": {"on_each_member's_sign": {"agree": 2, "disagree": 0}, "on_each_pair's_order": {"agree": 1, "disagree": 0}, "mean_difference": 0.111, "mean_absolute_difference_as_percent_of_the_mean_size": 20.3, "mean_absolute_difference_in_changes_between_members_as_percent_of_their_mean_size": 20.2}, "LDA against r²SCAN+rVV10": {"on_each_member's_sign": {"agree": 2, "disagree": 0}, "on_each_pair's_order": {"agree": 1, "disagree": 0}, "mean_difference": 0.117, "mean_absolute_difference_as_percent_of_the_mean_size": 21.4, "mean_absolute_difference_in_changes_between_members_as_percent_of_their_mean_size": 22.6}, "one-shot HSE06 against r²SCAN+rVV10": {"on_each_member's_sign": {"agree": 2, "disagree": 0}, "on_each_pair's_order": {"agree": 1, "disagree": 0}, "mean_difference": 0.075, "mean_absolute_difference_as_percent_of_the_mean_size": 13.7, "mean_absolute_difference_in_changes_between_members_as_percent_of_their_mean_size": 19.4}}}, {"quantity": "the solution energy in the middle, against the dopants' and the host's own compounds, in eV for each atom of the first-named dopant", "methods_and_checks": ["Single points, in VASP unless another code is named, on r²SCAN+rVV10 structures that the learned potential PET-MAD searched, at 0 K with static nuclei. One-shot HSE06 is HSE06's energy and levels on r²SCAN+rVV10's orbitals, without self-consistency. Each member is in the lowest form that was found to keep its phase and its dopants' depth, and their sites in those needn't be alike. r²SCAN+rVV10's segregation energies, against 4 estimated from annealed surfaces (Y in ZrO2 and Al2O3, Ca in MgO and Mg in Al2O3): 143% off on average (our mark is 50%), and 3 are too large in size; 4 of 4 have the right sign. This missed our marks. Their trends across dopants, and the solution energies, are unchecked. A search with twice the effort, from another seed, found a lower form, by over 0.05 eV a cell, in 3 of 35 of the dopants' depths that keep their phase. The largest gain was 1.05 eV a cell, or 70% of their mean solution energy."], "members": [{"member": "monoclinic (P2₁/c), (-111)", "r²SCAN+rVV10": 0.739, "r²SCAN": 0.724, "PBEsol": 0.659, "LDA": 0.649, "one-shot HSE06": 0.689}, {"member": "tetragonal (P4₂/nmc), (101)", "r²SCAN+rVV10": -0.262, "r²SCAN": -0.265, "PBEsol": -0.297, "LDA": -0.369, "one-shot HSE06": -0.311}], "agreement": {"margin": 0.03, "all methods": {"on_each_member's_sign": {"agree": 2, "disagree": 0}, "on_each_pair's_order": {"agree": 1, "disagree": 0}}, "r²SCAN against r²SCAN+rVV10": {"on_each_member's_sign": {"agree": 2, "disagree": 0}, "on_each_pair's_order": {"agree": 1, "disagree": 0}, "mean_difference": -0.009, "mean_absolute_difference_as_percent_of_the_mean_size": 1.8, "mean_absolute_difference_in_changes_between_members_as_percent_of_their_mean_size": 1.2}, "PBEsol against r²SCAN+rVV10": {"on_each_member's_sign": {"agree": 2, "disagree": 0}, "on_each_pair's_order": {"agree": 1, "disagree": 0}, "mean_difference": -0.0575, "mean_absolute_difference_as_percent_of_the_mean_size": 11.5, "mean_absolute_difference_in_changes_between_members_as_percent_of_their_mean_size": 4.5}, "LDA against r²SCAN+rVV10": {"on_each_member's_sign": {"agree": 2, "disagree": 0}, "on_each_pair's_order": {"agree": 1, "disagree": 0}, "mean_difference": -0.0985, "mean_absolute_difference_as_percent_of_the_mean_size": 19.7, "mean_absolute_difference_in_changes_between_members_as_percent_of_their_mean_size": 1.7}, "one-shot HSE06 against r²SCAN+rVV10": {"on_each_member's_sign": {"agree": 2, "disagree": 0}, "on_each_pair's_order": {"agree": 1, "disagree": 0}, "mean_difference": -0.0495, "mean_absolute_difference_as_percent_of_the_mean_size": 9.9, "mean_absolute_difference_in_changes_between_members_as_percent_of_their_mean_size": 0.1}}}, {"quantity": "the solution energy in the top layer, against the dopants' and the host's own compounds, in eV for each atom of the first-named dopant", "methods_and_checks": ["Single points, in VASP unless another code is named, on r²SCAN+rVV10 structures that the learned potential PET-MAD searched, at 0 K with static nuclei. One-shot HSE06 is HSE06's energy and levels on r²SCAN+rVV10's orbitals, without self-consistency. Each member is in the lowest form that was found to keep its phase and its dopants' depth, and their sites in those needn't be alike. r²SCAN+rVV10's segregation energies, against 4 estimated from annealed surfaces (Y in ZrO2 and Al2O3, Ca in MgO and Mg in Al2O3): 143% off on average (our mark is 50%), and 3 are too large in size; 4 of 4 have the right sign. This missed our marks. Their trends across dopants, and the solution energies, are unchecked. A search with twice the effort, from another seed, found a lower form, by over 0.05 eV a cell, in 3 of 35 of the dopants' depths that keep their phase. The largest gain was 1.05 eV a cell, or 70% of their mean solution energy."], "members": [{"member": "monoclinic (P2₁/c), (-111)", "r²SCAN+rVV10": -0.188, "r²SCAN": -0.146, "PBEsol": -0.157, "LDA": -0.226, "one-shot HSE06": -0.153}, {"member": "tetragonal (P4₂/nmc), (101)", "r²SCAN+rVV10": -0.716, "r²SCAN": -0.668, "PBEsol": -0.577, "LDA": -0.619, "one-shot HSE06": -0.626}], "agreement": {"margin": 0.03, "all methods": {"on_each_member's_sign": {"agree": 2, "disagree": 0}, "on_each_pair's_order": {"agree": 1, "disagree": 0}}, "r²SCAN against r²SCAN+rVV10": {"on_each_member's_sign": {"agree": 2, "disagree": 0}, "on_each_pair's_order": {"agree": 1, "disagree": 0}, "mean_difference": 0.045, "mean_absolute_difference_as_percent_of_the_mean_size": 10.0, "mean_absolute_difference_in_changes_between_members_as_percent_of_their_mean_size": 1.1}, "PBEsol against r²SCAN+rVV10": {"on_each_member's_sign": {"agree": 2, "disagree": 0}, "on_each_pair's_order": {"agree": 1, "disagree": 0}, "mean_difference": 0.085, "mean_absolute_difference_as_percent_of_the_mean_size": 18.8, "mean_absolute_difference_in_changes_between_members_as_percent_of_their_mean_size": 20.5}, "LDA against r²SCAN+rVV10": {"on_each_member's_sign": {"agree": 2, "disagree": 0}, "on_each_pair's_order": {"agree": 1, "disagree": 0}, "mean_difference": 0.0295, "mean_absolute_difference_as_percent_of_the_mean_size": 14.9, "mean_absolute_difference_in_changes_between_members_as_percent_of_their_mean_size": 25.6}, "one-shot HSE06 against r²SCAN+rVV10": {"on_each_member's_sign": {"agree": 2, "disagree": 0}, "on_each_pair's_order": {"agree": 1, "disagree": 0}, "mean_difference": 0.0625, "mean_absolute_difference_as_percent_of_the_mean_size": 13.8, "mean_absolute_difference_in_changes_between_members_as_percent_of_their_mean_size": 10.4}}}, {"quantity": "the change in the top's vacuum level over the bottom's, with the dopants in the top layer, in eV", "methods_and_checks": ["Single points, in VASP unless another code is named, on r²SCAN+rVV10 structures that the learned potential PET-MAD searched, at 0 K with static nuclei. One-shot HSE06 is HSE06's energy and levels on r²SCAN+rVV10's orbitals, without self-consistency. Each member is in the lowest form that was found to keep its phase and its dopants' depth, and their sites in those needn't be alike. It hasn't been checked against measurements. A search with twice the effort, from another seed, found a lower form, by over 0.05 eV a cell, in 3 of 35 of the dopants' depths that keep their phase. The largest gain was 1.05 eV a cell, or 70% of their mean solution energy. With hydrogen on the faces, the levels depend on which of several nearly tied arrangements is lowest. In 33 of our first 94 watered films with several forms, those within 0.1 eV of each other differed by over 0.5 eV in the vacuum's step, and by up to 1.9 eV, or 30% of an ionisation energy. A doped film often has several nearly tied forms, and which is lowest can change the vacuum's step by 1 eV, or as much as its whole size."], "members": [{"member": "monoclinic (P2₁/c), (-111)", "r²SCAN+rVV10": -1.48, "r²SCAN": -1.48, "PBEsol": -1.43, "LDA": -1.44}, {"member": "tetragonal (P4₂/nmc), (101)", "r²SCAN+rVV10": -1.63, "r²SCAN": -1.64, "PBEsol": -1.52, "LDA": -1.53}], "agreement": {"margin": 0.05, "all methods": {"on_each_member's_sign": {"agree": 2, "disagree": 0}, "on_each_pair's_order": {"agree": 1, "disagree": 0}}, "r²SCAN against r²SCAN+rVV10": {"on_each_member's_sign": {"agree": 2, "disagree": 0}, "on_each_pair's_order": {"agree": 1, "disagree": 0}, "mean_difference": -0.005, "mean_absolute_difference_as_percent_of_the_mean_size": 0.3, "mean_absolute_difference_in_changes_between_members_as_percent_of_their_mean_size": 6.7}, "PBEsol against r²SCAN+rVV10": {"on_each_member's_sign": {"agree": 2, "disagree": 0}, "on_each_pair's_order": {"agree": 1, "disagree": 0}, "mean_difference": 0.08, "mean_absolute_difference_as_percent_of_the_mean_size": 5.1, "mean_absolute_difference_in_changes_between_members_as_percent_of_their_mean_size": 40.0}, "LDA against r²SCAN+rVV10": {"on_each_member's_sign": {"agree": 2, "disagree": 0}, "on_each_pair's_order": {"agree": 1, "disagree": 0}, "mean_difference": 0.07, "mean_absolute_difference_as_percent_of_the_mean_size": 4.5, "mean_absolute_difference_in_changes_between_members_as_percent_of_their_mean_size": 40.0}}}]}